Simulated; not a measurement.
{"formula": "C9H8N2O6", "space_group": "P-1", "property": "refractive index and optical absorption", "method": {"name": "r²SCAN+rVV10 by independent particles, moved to HSE06's gap, without excitons, local fields, phonons or spin–orbit coupling", "program": "dft", "known_error": "In our tests on three crystals of molecules or rare-gas atoms the refractive index was 6 to 9% too high, partly because their relaxed cells are denser than the measured ones."}, "notes": ["Local fields, which are strong in a molecule or a molecular ion, would lower the index most along its bonds, and can halve the birefringence, though they hardly changed a carbonate's.", "The onsets rest on HSE06's gap, which is too narrow in such crystals, and leave out excitons, which lower a real edge and so take back much of that error, or reverse it. In our two tests, that gap lay 0.3 and 0.4 eV above the measured edge of absorption.", "Coordinates of k are in the reciprocal axes of the conventional cell.", "The remaining notes are on the crystal's structure and ground state.", "In a crystal of molecules, the gap in r²SCAN+rVV10 was typically 35 to 45% narrower than by G₀W₀ in our tests."], "values": {"refractive_index_at_long_wavelengths": 1.81, "electronic_permittivity": 3.26, "refractive_index_at_589_nm": 1.89, "refractive_index_at_589_nm_by_polarisation": {"at 56° from c": 1.57, "at 26° from b": 1.94, "at 36° from c": 2.1}, "birefringence_at_long_wavelengths": 0.427, "birefringence_at_589_nm": 0.532, "abbe_number": 11, "onset_of_direct_absorption_at_1_per_μm_eV": 3.08, "onset_above_band_gap_eV": 0.08, "onset_of_direct_absorption_at_10_per_μm_eV": 3.16, "direct_absorption_at_589_nm_per_μm": 0, "efficiency_of_an_ideal_solar_cell_0.5_μm_thick_by_direct_absorption_percent": 3.3}, "structure": {"cell": {"a": 7.06, "b": 7.401, "c": 10.313, "alpha": 106.83, "beta": 99.74, "gamma": 109.37}, "sites": [["C", "2i", 0.038, 0.0103, 0.2166], ["C", "2i", 0.0571, 0.8335, 0.2298], ["C", "2i", 0.0516, 0.2716, 0.6964], ["C", "2i", 0.11, 0.9291, 0.7276], ["C", "2i", 0.1941, 0.2063, 0.6404], ["C", "2i", 0.2246, 0.0368, 0.6568], ["C", "2i", 0.3205, 0.3277, 0.5707], ["C", "2i", 0.3471, 0.1683, 0.1444], ["C", "2i", 0.4263, 0.298, 0.0621], ["H", "2i", 0.0321, 0.4075, 0.6886], ["H", "2i", 0.0738, 0.2113, 0.1139], ["H", "2i", 0.2825, 0.7856, 0.7536], ["H", "2i", 0.3182, 0.361, 0.0256], ["H", "2i", 0.3386, 0.9891, 0.6154], ["H", "2i", 0.4233, 0.5761, 0.872], ["H", "2i", 0.4578, 0.2037, 0.9721], ["H", "2i", 0.4681, 0.6512, 0.5235], ["O", "2i", 0.1353, 0.7676, 0.7494], ["O", "2i", 0.1368, 0.716, 0.023], ["O", "2i", 0.2631, 0.6485, 0.201], ["O", "2i", 0.3144, 0.493, 0.5722], ["O", "2i", 0.4387, 0.2479, 0.511], ["O", "2i", 0.455, 0.0975, 0.2037], ["N", "2i", 0.1465, 0.1292, 0.1491], ["N", "2i", 0.1644, 0.7289, 0.147]], "relaxed_in": "r²SCAN+rVV10", "starting_structure": "a measured one from the Crystallography Open Database"}, "ground_state": {"method": "r²SCAN+rVV10", "program": "dft", "energy_above_hull_meV_per_atom": 308, "magnetic_order": "none"}, "notes_on_the_results": {"notes": ["Every transition is moved up by 0.90 eV, which makes the least direct gap 3.08 eV, as in HSE06. The band gap in HSE06 is 2.99 eV, and without phonons nothing is absorbed between the two.", "The transition across r²SCAN+rVV10's least direct gap, at a point near k = (0.04, −0.51, 0.29), is weak: its Kane energy 2|p|²/m is 0.13 eV, as a mean over polarisations. The first transition at that point whose mean Kane energy is 1 eV or more lies 2.25 eV higher. But absorption is strong just above that gap, so the transition across the least direct gap doesn't describe the edge.", "Some polarisation reaches 1 per μm at 3.08 eV, and at 3.98 eV all of them do, a spread of 0.90 eV. The first polarisation lies at 35° from c and the last at 63° from a, 84° apart. In between, the strongest absorption falls back to 0.00 per μm, at 3.84 eV.", "Up to 10 eV, the mean ε₂, smoothed by 0.1 eV, has 7 peaks, of which the lowest in energy and the most prominent are 1.5 at 3.2 eV, 3.0 at 4.2 eV, 3.3 at 5.1 eV and 3.5 at 5.9 eV.", "Sunlight (AM1.5G) offers 1.9 mA/cm² above the band gap of 2.99 eV, of which a film 500 nm thick on a mirror, with no reflection at its front, absorbs 1.4 by direct transitions. With only the radiative loss of a perfect absorber with that gap, a film's efficiency would be 3.3%.", "The remaining notes are on the crystal's structure and ground state.", "Its volume ends 7% smaller than in the measured structure from which it began. The calculation leaves out thermal and zero-point expansion."]}, "run_times": {"this_property": ["HSE06 single point with band energies (50 atoms, 24 k-points, bands at 5 k-points): 24 s on 32 vCPUs (Intel Xeon).", "r²SCAN+rVV10 single point with independent-particle optics (50 atoms, 48 k-points, 206 bands, k·p interpolation between the k-points): 43 s on 16 vCPUs (Intel Xeon).", "r²SCAN+rVV10 single point with independent-particle optics (50 atoms, 48 k-points, 1 k-point for the optics, 64 empty bands): 33 s on 16 vCPUs (AMD EPYC).", "Together these used 33 vCPU-minutes."]}}